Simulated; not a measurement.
{"formula": "TlAgTe3", "space_group": "C2/c", "property": "electric field gradients and quadrupole couplings", "method": {"name": "r²SCAN+rVV10", "program": "dft", "known_error": "In our tests on 74 crystals, 83 quadrupole couplings of various elements lay typically 10% from the measured ones, and within 25% four times in five, though small ones can be far off."}, "notes": ["The gradients are for atoms at rest. Vzz is the tensor's principal value of largest size. A site's number counts its element's sites in the structure's order.", "Spin–orbit coupling is left out, which can move the gradients at and beside Tl and Te. In our tests it moved some heavy elements' by next to nothing, and Bi's in Bi₂Se₃ by over half.", "We haven't compared a gradient at Tl with measurement, so the known error doesn't cover it.", "The remaining notes are on the crystal's structure and ground state.", "r²SCAN+rVV10 puts Cu's and Ag's filled d levels too high, so such a compound's gap is typically 0.6 to 1.1 eV too narrow, and can close.", "With spin–orbit coupling a gap in r²SCAN+rVV10 is usually too narrow, so it needn't be nearer the real one than the gap without."], "structure": {"cell": {"a": 7.169, "b": 11.3, "c": 8.055, "beta": 101.99}, "sites": [["Tl", "4e", 0, 0.1662, 0.25], ["Ag", "4e", 0, 0.4355, 0.25], ["Te", "4e", 0, 0.7703, 0.25], ["Te", "8f", 0.251, 0.434, 0.0449]], "relaxed_in": "r²SCAN+rVV10", "starting_structure": "a calculated one from the Alexandria database"}, "values": {"sites": {"Tl": {"Vzz_1e21_V_per_m2": -13.0, "asymmetry": 0.36}, "Ag": {"Vzz_1e21_V_per_m2": -15.2, "asymmetry": 0.02, "Vzz_axis": "towards a neighbouring Te"}, "Te1": {"Vzz_1e21_V_per_m2": -82.7, "asymmetry": 0.25}, "Te2": {"Vzz_1e21_V_per_m2": 51.2, "asymmetry": 0.33}}}, "ground_state": {"method": "r²SCAN+rVV10", "program": "dft", "energy_above_hull_meV_per_atom": 52, "magnetic_order": "none"}, "notes_on_the_results": {"notes": ["By Löwdin's projections, Ag's d orbitals hold 9.83 electrons, and dxy + dx²−y² − (dxz + dyz)/2 − dz² is +0.07, with z along the axis of Vzz. These counts move charge from anions to cations, so they compare only between sites with like neighbours, and to about 0.03 electron. A positive imbalance makes Vzz more positive, but uneven p orbitals, which aren't counted, often outweigh it."]}, "run_times": {"this_property": ["r²SCAN+rVV10 single point with electric field gradients (10 atoms, 128 k-points): 6 s on 16 vCPUs (AMD EPYC).", "r²SCAN+rVV10 single point (10 atoms, 128 k-points): 8 s on 16 vCPUs (AMD EPYC).", "Together these used 3.7 vCPU-minutes."]}}